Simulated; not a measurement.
{"guest": "N", "face": "Mo(321)", "about": "N on the face and between the atoms under it. That bears on whether it gathers at the face of a growing film of Mo, or is buried in it. The face was cut from the crystal with a = 3.15 Å. It has narrow (110) terraces, between close-packed steps.", "coverage": "6 N atoms in the cell, or 10.8 on each nm². One goes under the face while the others stay on their sites.", "method": "Plane-wave PAW DFT in VASP 6.6.1, with its usual datasets at 450 eV. rev-vdW-DF2 made the structures, from the proposals of the learned potential PET-MAD. RPBE, BEEF-vdW and r²SCAN+rVV10 are single points on those, with all lengths scaled to each one's own lattice. The face is an ideal one, in a small cell with no other defect, and energies are electronic unless they say otherwise. The slab is Mo39, 9.9 Å thick with its lowest 12 atoms held, in a cell of 0.56 nm² by 23.6 Å. Its k-mesh is 3×3 for structures and 4×5 shifted for energies, which are extrapolated from a Gaussian smearing of 0.2 eV, and have a dipole correction. The slab's runs have no spin, and each state was tested for a magnet from one start in rev-vdW-DF2. Against rev-vdW-DF2's, lengths are +0.9% in RPBE, +0.6% in BEEF-vdW, +0.0% in r²SCAN+rVV10. A depth is measured from the surface that a ball of radius 4 Å traces as it rolls over the film's nuclei. An atom is on the face where that is negative, shallow down to 2.15 Å, and deep from there to 4.3 Å.", "search": "PET-MAD relaxed 64 layers on the lone atom's sites, and DFT 2 of them. The layer is the lowest whose atoms all stay apart and on the face. The atom that goes under is PET-MAD's most weakly bound, among those whose removal moves no other by over 0.9 Å, if there are any. PET-MAD relaxed 429 starts of that atom, on the face and under it, and found 61 minima that leave the other atoms on their sites. DFT relaxed the lowest few of each zone, and also started in up to three shallow holes where PET-MAD has no minimum. A zone's state is the lowest that ended there. Any structure in which whole planes of the film had slid was set aside, even if lower, since these values are for the unfaulted film. PET-MAD then tried 96 bands between near minima, and 48 pushes of the atom. A top is the highest saddle that DFT converged on the lowest route that was found between two states, and was followed down on both sides. A route may begin at any site on the face whose depth is less than −0.8 Å, since moves along the face are taken to be easier. A lower state or route may exist, and a hop this near the face needn't have the bulk's barrier. Last, as a test, each buried state with a film atom over 0.6 Å off its clean site was shaken at random, by about 0.08 Å an atom, and relaxed again. One such shake can miss an unstable state.", "known_errors": ["Our check against measurements, mostly quoted ones, had only lone atoms in pure metals, with no halogen and only two on a lattice site. It added the interstitials' zero-point energies. For the deepest H's energy against the enthalpy of solution in the bulk, in 14 cases (H), rev-vdW-DF2 was off by a mean 0.11 eV (24% of their mean size), and by 21% in the changes between them, which met our mark. The first figure is 42% in RPBE, 52% in BEEF-vdW and 23% in r²SCAN+rVV10. For the face's state against the deepest, beside the enthalpy of segregation, in 15 cases (C, S, Si and H), rev-vdW-DF2 was off by a mean 0.29 eV (23% of their mean size), and by 56% in the changes between them, which missed our mark. The first figure is 25% in RPBE, 25% in BEEF-vdW and 30% in r²SCAN+rVV10. Those on a lattice site were off by 0.70 eV (50%) and 0.75 eV (79%), against measurements that we had marked beforehand as weak.", "For the barriers against measured ones, most of which are of diffusion in the bulk and were set beside the inner hop's, in 15 cases (C, H, N and O), rev-vdW-DF2 was off by a mean 0.24 eV (18% of their mean size), and by 34% in the changes between them, which missed our mark. The first figure is 17% in RPBE, 19% in BEEF-vdW and 19% in r²SCAN+rVV10.", "In random samples, the differences between a case's states and tops moved by a mean 0.01 eV (1% of their mean size) and at most 0.10 eV, in 174 cases, with two more k-points each way in rev-vdW-DF2. Lone atoms' formation energies then moved by a mean 0.01 eV (1% of their mean size) and at most 0.14 eV, in 171 cases. The Bader charges' grid wasn't tested.", "Our DFT code, a second code with its own datasets, differed on the energies between states and tops by a mean 0.02 eV (1% of their mean size) and at most 0.14 eV, in 122 cases, and in r²SCAN+rVV10 by a mean 0.02 eV (1% of their mean size) and at most 0.15 eV, in 122 cases. It didn't repeat the formation energies.", "On lattice sites, a larger slab moved those differences in rev-vdW-DF2 by a mean 0.11 eV (13% of their mean size) and at most 0.53 eV, in 18 cases, and the formation energies by a mean 0.09 eV (5% of their mean size) and at most 0.59 eV, in 20 cases.", "Between the atoms, a larger slab moved those differences in rev-vdW-DF2 by a mean 0.08 eV (4% of their mean size) and at most 0.37 eV, in 9 cases, and the formation energies by a mean 0.05 eV (4% of their mean size) and at most 0.20 eV, in 9 cases.", "With three times the starts, on the same potential, 1 of 119 states and 1 of 15 tops were new or over 0.05 eV lower."], "states": {"on the face": {"mean_formation_energy_eV": {"from": "NH3 less 3/2 H2, in the gas", "rev-vdW-DF2": -0.73, "RPBE": -0.33, "BEEF-vdW": -0.55, "r²SCAN+rVV10": -0.67, "range": "0.40 eV, 70% of their mean size", "signs": "agree"}, "in_rev-vdW-DF2": {"depth_Å": -0.13, "height_over_the_clean_face's_outermost_atoms_Å": -0.99, "nearest_neighbours_Å": {"Mo": [1.96, 2.0, 2.09, 2.14, 2.16]}, "nearest_other_guest_Å": 2.77, "bader_charge_e": -1.34, "largest_move_of_a_film_atom_Å": 1.09, "strain_energy_of_the_film_without_its_guests_on_the_structures_mesh_eV": 4.87, "wavenumbers_cm-1": "380 507 719", "it_and_its_neighbours_Å": "N 0.00 0.00 -0.99; Mo 0.72 1.74 -0.42; Mo -1.08 -1.63 -1.38; Mo 1.69 -1.12 -1.49; Mo -1.94 0.90 -0.83; Mo -0.04 0.60 -3.06; N -1.11 2.55 0.04; N 0.86 4.31 2.05; N 2.26 1.84 0.83; N 3.11 -0.70 -0.06; N -0.68 -2.16 0.61"}}, "shallow": {"energy_over_that_on_the_face_eV": {"rev-vdW-DF2": 0.64, "RPBE": 0.75, "BEEF-vdW": 0.73, "r²SCAN+rVV10": 0.71, "range": "0.11 eV, 16% of their mean size", "signs": "agree"}, "in_rev-vdW-DF2": {"depth_Å": 1.58, "height_over_the_clean_face's_outermost_atoms_Å": -2.62, "nearest_neighbours_Å": {"Mo": [1.99, 2.02, 2.09, 2.1, 2.16, 2.25]}, "nearest_other_guest_Å": 3.61, "bader_charge_e": -1.44, "largest_move_of_a_film_atom_Å": 1.01, "strain_energy_of_the_film_without_its_guests_on_the_structures_mesh_eV": 5.04, "wavenumbers_cm-1": "442 514 727", "it_and_its_neighbours_Å": "N 0.00 0.00 -2.62; Mo -0.93 0.07 -0.87; Mo 1.24 -0.40 -4.16; Mo 0.10 2.03 -3.10; Mo -1.60 -0.34 -3.93; Mo 1.83 0.28 -1.51; Mo 0.12 -2.23 -2.33; N 2.73 -2.90 0.00; N -3.56 -1.33 2.04; N 2.21 3.00 0.82; N 3.25 0.64 -0.06; N -0.60 -0.83 0.84"}}, "deep": {"energy_over_that_on_the_face_eV": {"rev-vdW-DF2": 1.19, "RPBE": 1.26, "BEEF-vdW": 1.25, "r²SCAN+rVV10": 1.28, "range": "0.09 eV, 7% of their mean size", "signs": "agree"}, "in_rev-vdW-DF2": {"depth_Å": 3.2, "height_over_the_clean_face's_outermost_atoms_Å": -3.44, "nearest_neighbours_Å": {"Mo": [1.98, 2.0, 2.14, 2.16, 2.17, 2.18]}, "nearest_other_guest_Å": 4.62, "bader_charge_e": -1.45, "largest_move_of_a_film_atom_Å": 0.94, "strain_energy_of_the_film_without_its_guests_on_the_structures_mesh_eV": 4.72, "wavenumbers_cm-1": "425 458 748", "it_and_its_neighbours_Å": "N 0.00 0.00 -3.44; Mo -1.08 0.20 -1.80; Mo 1.17 -0.31 -5.03; Mo -1.67 -0.27 -4.76; Mo 0.12 2.10 -3.95; Mo 1.86 0.20 -2.34; Mo 0.04 -2.14 -3.08; N -3.76 -0.56 0.43; N -1.69 1.24 1.97; N -0.50 -1.33 0.98; N 0.53 -3.71 -0.02; N 1.23 1.74 0.66"}}}, "barriers": {"rates": "By transition-state theory for one atom, at kT/h over the highest in free energy of the top and the two states, with no tunnelling or count of equivalent paths. Only that atom vibrates, harmonically and as in rev-vdW-DF2, with modes under 50 cm⁻¹ raised to that. At a top it has the two modes across its own motion.", "°C": [200, 300, 400], "from the face to the shallow state": {"route": "PET-MAD had only a detour, so DFT searched from the straight line between the buried state and a near site on the face.", "inward": {"barrier_eV": {"rev-vdW-DF2": 1.97, "RPBE": 2.0, "BEEF-vdW": 1.99, "r²SCAN+rVV10": 2.18, "range": "0.21 eV, 10% of their mean size"}, "rev-vdW-DF2_zero_point_change_to_the_top_eV": -0.03, "rev-vdW-DF2_prefactor_at_300_°C_per_s": "8.1e+12", "log10_rate_constant_per_s": {"rev-vdW-DF2": [-7.8, -4.1, -1.6], "RPBE": [-8.2, -4.5, -1.9], "BEEF-vdW": [-8.0, -4.3, -1.7], "r²SCAN+rVV10": [-10.0, -6.0, -3.1], "range": [2.2, 1.9, 1.5]}}, "outward": {"barrier_eV": {"rev-vdW-DF2": 1.32, "RPBE": 1.25, "BEEF-vdW": 1.25, "r²SCAN+rVV10": 1.47, "range": "0.22 eV, 17% of their mean size"}, "rev-vdW-DF2_zero_point_change_to_the_top_eV": -0.03, "rev-vdW-DF2_prefactor_at_300_°C_per_s": "8.9e+12", "log10_rate_constant_per_s": {"rev-vdW-DF2": [-0.8, 1.6, 3.3], "RPBE": [-0.1, 2.2, 3.9], "BEEF-vdW": [-0.1, 2.2, 3.9], "r²SCAN+rVV10": [-2.4, 0.3, 2.2], "range": [2.3, 1.9, 1.7]}}, "top_in_rev-vdW-DF2": {"depth_Å": 0.75, "height_over_the_clean_face's_outermost_atoms_Å": -1.92, "nearest_neighbours_Å": {"Mo": [1.95, 1.97, 2.07, 2.24]}, "nearest_other_guest_Å": 3.61, "bader_charge_e": -1.31, "largest_move_of_a_film_atom_Å": 1.6, "strain_energy_of_the_film_without_its_guests_on_the_structures_mesh_eV": 6.69, "wavenumbers_cm-1": "429 700", "it_and_its_neighbours_Å": "N 0.00 0.00 -1.92; Mo -0.91 -1.20 -0.68; Mo 0.36 1.46 -3.18; Mo 1.95 -0.47 -1.38; Mo -1.42 1.43 -0.96; N -0.62 3.08 -0.07; N -3.47 -2.16 2.12; N 2.54 2.07 0.88; N 3.55 -0.15 -0.13; N -0.33 -2.00 1.07"}, "minima_on_its_two_sides_in_rev-vdW-DF2": {"outer": {"is": "on the face", "depth_Å": -0.13, "eV_against_the_top_on_the_structures_mesh": -1.99}, "inner": {"is": "shallow", "depth_Å": 1.58, "eV_against_the_top_on_the_structures_mesh": -1.37}}}, "from the shallow state to the deep state": {"route": "PET-MAD's route has 3 saddles, of which DFT tried the highest 2. DFT tried the tops of 2 routes.", "inward": {"barrier_eV": {"rev-vdW-DF2": 1.86, "RPBE": 1.73, "BEEF-vdW": 1.75, "r²SCAN+rVV10": 1.93, "range": "0.20 eV, 11% of their mean size"}, "rev-vdW-DF2_zero_point_change_to_the_top_eV": -0.03, "rev-vdW-DF2_prefactor_at_300_°C_per_s": "7.9e+12", "log10_rate_constant_per_s": {"rev-vdW-DF2": [-6.6, -3.2, -0.8], "RPBE": [-5.3, -2.1, 0.2], "BEEF-vdW": [-5.5, -2.3, 0.0], "r²SCAN+rVV10": [-7.4, -3.8, -1.3], "range": [2.1, 1.7, 1.5]}}, "outward": {"barrier_eV": {"rev-vdW-DF2": 1.31, "RPBE": 1.22, "BEEF-vdW": 1.23, "r²SCAN+rVV10": 1.35, "range": "0.13 eV, 10% of their mean size"}, "rev-vdW-DF2_zero_point_change_to_the_top_eV": -0.02, "rev-vdW-DF2_prefactor_at_300_°C_per_s": "7.4e+12", "log10_rate_constant_per_s": {"rev-vdW-DF2": [-0.9, 1.6, 3.3], "RPBE": [0.1, 2.3, 3.9], "BEEF-vdW": [0.0, 2.2, 3.8], "r²SCAN+rVV10": [-1.3, 1.2, 3.0], "range": [1.4, 1.1, 0.9]}}, "top_in_rev-vdW-DF2": {"depth_Å": 2.81, "height_over_the_clean_face's_outermost_atoms_Å": -3.19, "nearest_neighbours_Å": {"Mo": [1.93, 1.95, 1.99, 2.02]}, "nearest_other_guest_Å": 4.05, "bader_charge_e": -1.34, "largest_move_of_a_film_atom_Å": 0.76, "strain_energy_of_the_film_without_its_guests_on_the_structures_mesh_eV": 4.13, "wavenumbers_cm-1": "535 712", "it_and_its_neighbours_Å": "N 0.00 0.00 -3.19; Mo 1.50 -0.62 -2.15; Mo -0.56 1.63 -4.11; Mo -1.51 -0.47 -1.98; Mo 0.47 -0.93 -4.92; N 4.00 -1.31 0.51; N -2.05 0.55 1.90; N -0.96 -2.00 0.89; N -3.54 2.36 -0.02; N 0.79 1.12 0.62"}, "minima_on_its_two_sides_in_rev-vdW-DF2": {"outer": {"is": "deep", "depth_Å": 2.37, "eV_against_the_top_on_the_structures_mesh": -0.61}, "inner": {"is": "deep", "depth_Å": 3.2, "eV_against_the_top_on_the_structures_mesh": -1.35}}}}, "doubts": ["Some of these results are doubtful; see the notes after them."], "notes_on_the_results": {"doubts": ["The shallow state isn't the lowest that was found. A structure with a further guest on another site lies 0.06 eV lower, in rev-vdW-DF2 on the structures' mesh, and such structures weren't sought for themselves.", "The deep state has a whole plane of the film shifted sideways by 0.3 Å, so its energy may depend on the slab's size.", "The top before the shallow state has a whole plane of the film shifted sideways by 0.4 Å, so its energy may depend on the slab's size.", "The top before the deep state has a whole plane of the film shifted sideways by 0.4 Å, so its energy may depend on the slab's size."]}, "run_times": ["rev-vdW-DF2 single points on a crystal at several volumes in VASP (1 atoms): 353 s on 16 vCPUs (AMD EPYC).", "RPBE single points on a crystal at several volumes in VASP (1 atoms): 25 s on 16 vCPUs (AMD EPYC).", "BEEF-vdW single points on a crystal at several volumes in VASP (1 atoms): 420 s on 16 vCPUs (AMD EPYC).", "r²SCAN+rVV10 single points on a crystal at several volumes in VASP (1 atoms): 94 s on 16 vCPUs (AMD EPYC).", "a search with the learned potential PET-MAD, 8 runs (39 to 45 atoms): 19 to 1,667 s each on 16 vCPUs (AMD EPYC, Intel Xeon).", "rev-vdW-DF2 relaxation of a slab in VASP, with the learned potential PET-MAD choosing the steps, 21 runs (39 to 45 atoms): 418 to 2,040 s each on 16 vCPUs (AMD EPYC, Intel Xeon).", "rev-vdW-DF2 single point on a slab in VASP, with Bader's charges by critic2, 9 runs (39 to 45 atoms): 475 to 1,006 s each on 16 vCPUs (AMD EPYC, Intel Xeon).", "RPBE, BEEF-vdW and r²SCAN+rVV10 single points on a slab in VASP, 6 runs (39 to 45 atoms): 2,992 to 3,656 s each on 16 vCPUs (AMD EPYC).", "rev-vdW-DF2 test for spin in VASP (39 atoms): 1,044 s on 16 vCPUs (AMD EPYC).", "rev-vdW-DF2 test for spin, force constants of a guest, and single point without it in VASP, 5 runs (45 atoms): 1,953 to 3,046 s each on 16 vCPUs (AMD EPYC).", "rev-vdW-DF2 search for a saddle in VASP, with the learned potential PET-MAD choosing the steps, 5 runs (45 atoms): 1,632 to 3,777 s each on 16 vCPUs (AMD EPYC).", "rev-vdW-DF2 relaxations from a saddle's two sides in VASP, with the learned potential PET-MAD choosing the steps, 2 runs (45 atoms): 2,717 to 3,391 s each on 16 vCPUs (AMD EPYC).", "rev-vdW-DF2 band between two minima in VASP, with the learned potential PET-MAD choosing the steps (45 atoms): 3,874 s on 32 vCPUs (Intel Xeon).", "rev-vdW-DF2 relaxation of a molecule, and its single points in four functionals, in VASP, 2 runs (2 to 4 atoms): 132 to 197 s each on 16 vCPUs (AMD EPYC, Intel Xeon)."]}